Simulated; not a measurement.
{"formula": "Th3Bi4", "space_group": "I-43d", "property": "spin–orbit splittings at the band edges", "method": {"name": "r²SCAN with spin–orbit coupling", "program": "dft", "known_error": "In our tests on 11 semiconductors with no atom heavier than tellurium, r²SCAN's split-off energies were typically 5% under the measured ones (in Carrier and Wei, arXiv:cond-mat/0403409), while its gaps are usually too narrow, and its spin splittings have had only one test against measurement (Sakano et al., arXiv:1205.3005)."}, "notes": ["The bands, and so the gap, were made self-consistent with spin–orbit coupling, with no atom moved.", "The remaining notes are on the crystal's structure and ground state.", "Without spin–orbit coupling, the gap in r²SCAN+rVV10 of a compound of Pb, Bi or Po can be far wider than the real one, as it is in PbTe and Bi₂Te₃.", "With spin–orbit coupling a gap in r²SCAN+rVV10 is usually too narrow, so it needn't be nearer the real one than the gap without."], "values": {"r²SCAN_gap_without_the_coupling_eV": 0.3, "r²SCAN_gap_with_the_coupling_eV": 0.0}, "structure": {"cell": {"a": 9.616}, "sites": [["Th", "12a", 0.375, 0, 0.25], ["Bi", "16c", 0.0791, 0.0791, 0.0791]], "relaxed_in": "r²SCAN+rVV10", "starting_structure": "a calculated one from the Materials Project"}, "ground_state": {"method": "r²SCAN+rVV10", "program": "dft", "energy_above_hull_meV_per_atom": 0, "magnetic_order": "none"}, "notes_on_the_results": {"notes": ["With the coupling any gap is under 0.05 eV in this functional, so there are no band edges to tell of.", "The remaining notes are on the crystal's structure and ground state.", "Spin–orbit coupling takes the ground state's density of states at the Fermi level from 0.00 to 0.03 per eV per atom."]}, "run_times": {"this_property": ["r²SCAN single point, 2 runs (14 atoms): 14 s (3×3×3 k-mesh) and 24 s (5×5×5 k-mesh) on 4 vCPUs (AMD EPYC).", "r²SCAN single point with band energies, 2 runs (14 atoms, 4×4×4 k-mesh, bands at 33 k-points): 17 to 18 s each on 16 vCPUs (AMD EPYC).", "r²SCAN single point with band energies (14 atoms, 4×4×4 k-mesh, bands at 27 k-points): 42 s on 4 vCPUs (AMD EPYC).", "r²SCAN+SOC single point with band energies (14 atoms, 32 k-points, with a search for the band edges over many further k-points): 93 s on 16 vCPUs (AMD EPYC).", "Together these used 39 vCPU-minutes."]}}